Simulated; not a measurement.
{"subject": "A step of wet etching: the Si–O bond of SiF–O at a corner of the cube Si₈O₁₂, whose other corners bear H, attacked in water by H₃O⁺ (hydrolysis), with 3 further water molecules", "context": "The cluster is a free molecule that stands for one site of SiO₂, with no lattice to hold it. The etchant is met in acid baths. Clusters and etchants are crossed systematically, so this needn't be a workable etch, and one step's rate isn't a film's etch rate.", "cluster_smiles": "F[Si:1]12O[SiH]3O[SiH]4O[SiH]5O[SiH](O3)O[SiH](O[SiH](O5)O[SiH](O4)O1)[O:2]2", "etchant_smiles": "[OH3+:3]", "numbered_atoms": "1 is the centre, 2 leaves it, and 3 or an atom like it attacks. Protons on N, O, S and halogens are free to move, so the names are of the starting forms.", "total_charge": 1, "method": {"search": "A learned potential (OrbMol-v2), with a correction for the solvent that we fitted to DFT, searched at random for the complexes, intermediates and saddles, with protons passing directly or by way of the other molecules. It kept only paths on which the named etchant breaks the named bond, though a water may bind the centre too, and which leave the cluster's other bonds whole. So an attack by another of the molecules, on another bond or on a capping group may be faster. Most of that search ran on a quicker network that we taught to copy the potential, which then refined the lowest. All structures are closed shells, so no path by way of radicals, or of the solid's own electrons and holes, was searched.", "structures_and_vibrations": "B3LYP-D4 in PySCF, in a C-PCM continuum of water with SMD's radii (but at least 2 Å for metals), then converged the lowest candidates, followed each saddle downhill to both its ends by relaxations in short steps, and gave the vibrations, by differences of its forces. Its basis is def2-SVP on H to F, and def2-TZVP on heavier atoms without the main groups' f functions, with diffuse functions on N, chalcogens and halogens. Every structure, vibration and energy here is from DFT or beyond. ", "energies": "Final energies are single points by PySCF, in the def2-TZVPD basis with density fitting, in SMD's continuum of water at 25 °C, with SMD18's radii for Br and I and at least 2 Å for each metal. Elements past Kr have def2's scalar-relativistic core potentials, and there is no other relativity, no spin–orbit coupling and no counterpoise correction. The second continuum is C-PCM, with 1.2 times the van der Waals radii (1.32 Å for H, and at least 2.4 Å for metals) and no surface tensions. The values in a vacuum are on the same structures. There most ions with two or more negative charges don't bind their last electrons, which only the basis holds in.", "charges_and_bond_orders": "Charges, Wiberg's bond orders (both in intrinsic atomic orbitals) and frontier levels are ωB97M-V's in SMD. Atoms are numbered by their lines in that point's own structure, and angles are in degrees.", "free_energies": "A free energy adds to each method's energy the zero-point and thermal terms of a rigid rotor and harmonic oscillator, with Grimme's free-rotor entropy for soft modes, at 1 mol/L. Each state is the lowest arrangement that was found for it, with no symmetry number or entropy of conformers, so values are for one bond. Changes of conformer and of hydrogen bonds, the moves of protons away from an intermediate's centre or within the reactants' and products' complexes, and a metal's uptake of water are all taken to be fast.", "barriers_and_rates": "The barrier is the largest rise in free energy along the path, from the separate reactants, their complex, or any intermediate that is reached before that rise's top. B3LYP-D4, with estimated thermal terms, judges which minima off the path are so reached. But where such a minimum seemed deep enough to raise the barrier, and its way in lay within about 30 kJ/mol of that top, ωB97M-V at 25 °C settles it for all methods. Every method's barrier is along the path that is lowest by ωB97M-V, which needn't be its own lowest. Rates are Eyring's, with no tunnelling or recrossing. The continuum is that of pure water at 25 °C at every temperature, which is a rough stand-in for a hot or concentrated bath, and its own entropy is counted in the energy. Bringing molecules together costs a gas's entropy here, so a barrier from the separate reactants probably grows too fast with temperature, by roughly 15 kJ/mol in 100 K, and these rates give no reliable activation energy."}, "known_errors": "These calculations missed their check against measurements, in every method. On 31 measured rates of molecules in water, ωB97M-V's barriers are 13 kJ/mol (17%) off on average, which is over a hundredfold in rate. It orders 49 of 53 clearly different pairs of molecules' rates rightly, but its differences are about as far off as the measured ones are large. Against 19 etch rates of Si, Ge and their compounds, each taken as one site's barrier, it's 27 kJ/mol (30%) off, and orders only 16 of 21 clear pairs rightly, so it doesn't predict selectivities. Its 22 activation energies are 30 kJ/mol (51%) too low on average. No molecule tested an oxidation, fluoride's attack on Si, or any bond of Si or Ge but Si–O, and nothing tested HfO₂, ZrO₂, a low-k film or any III–V compound but AlN. For Si–O bonds, ωB97M-V's barriers are 13 kJ/mol (19%) too high on average for four methylsiloxanes with H₃O⁺ and OH⁻, but 30 (30%) too low against six etch rates of silica. H₃O⁺ has to stay beside the bond, and one of its own few waters attacks, so its barrier is probably higher than in a bath. Water's own path also runs in such a bath, so a barrier above water's doesn't mean that this etchant slows the step. In our own tests, three new searches in place of the one, with an earlier and less thorough way of following them up, moved 102 barriers by 4 kJ/mol (6%) on average, 13 of them by over 10, and by at most 26. Converging and vibrating the structures again in a triple-zeta basis on every atom moved 21 smaller cases' barriers by 1.2 kJ/mol (1.4%) on average, and by at most 4. The forces leave out the grid's response. Adding it, on a finer grid, moved 34 structures' free energies by 0.3 kJ/mol on average (0.4% of a typical barrier), and by at most 3.", "separate_reactants": {"about": "The zero of every level is the cluster alone at 1 mol/L, and the etchant together with its waters at 1 mol/L, each in the continuum.", "cluster": {"centre": "Si2", "centre's_charge": 2.03, "centre's_neighbours": [{"atoms": "Si2–O21", "group": "O(Si), which leaves", "length_ang": 1.613, "bond_order": 0.74, "charge": -1.01, "hydrogen_bonds_accepted": 0}, {"atoms": "Si2–F1", "group": "F", "length_ang": 1.592, "bond_order": 0.66, "charge": -0.57, "hydrogen_bonds_accepted": 0, "angle_from_the_leaving_atom": 108}, {"atoms": "Si2–O3", "group": "O(Si)", "length_ang": 1.613, "bond_order": 0.74, "charge": -1.01, "hydrogen_bonds_accepted": 0, "angle_from_the_leaving_atom": 111}, {"atoms": "Si2–O20", "group": "O(Si)", "length_ang": 1.613, "bond_order": 0.74, "charge": -1.01, "hydrogen_bonds_accepted": 0, "angle_from_the_leaving_atom": 111}], "highest_filled_eV": -11.425, "lowest_empty_eV": 0.795}, "etchant_with_its_waters": {"molecules": "H₃O⁺ + 3 H₂O", "highest_filled_eV": -12.24, "imaginary_modes_counted_as_real_per_cm": ["30i"]}}, "mechanism": "associative: the centre takes a new group, and the bond breaks afterwards", "lowest_path_found": [{"point": "the reactants' complex", "molecules": "Si₈H₇O₁₂F + H₃O⁺ + 3 H₂O", "energy_without_thermal_terms_by_ωB97M-V_kJ_per_mol": -22.2, "centre": "Si2", "centre's_charge": 2.02, "centre's_neighbours": [{"atoms": "Si2–O21", "group": "O(Si), which leaves", "length_ang": 1.612, "bond_order": 0.73, "charge": -1.01, "hydrogen_bonds_accepted": 0}, {"atoms": "Si2–F1", "group": "F", "length_ang": 1.59, "bond_order": 0.66, "charge": -0.56, "hydrogen_bonds_accepted": 0, "angle_from_the_leaving_atom": 108}, {"atoms": "Si2–O3", "group": "O(Si)", "length_ang": 1.613, "bond_order": 0.73, "charge": -1.01, "hydrogen_bonds_accepted": 0, "angle_from_the_leaving_atom": 111}, {"atoms": "Si2–O20", "group": "O(Si)", "length_ang": 1.613, "bond_order": 0.74, "charge": -1.01, "hydrogen_bonds_accepted": 0, "angle_from_the_leaving_atom": 111}], "imaginary_modes_counted_as_real_per_cm": ["52i"]}, {"point": "saddle 1", "what": "Between the two ends of its descents, Si2–O25 forms.", "unstable_mode_per_cm": "125i", "that_mode_mostly_changes": ["Si2–O25"], "free_energy_at_25_C_kJ_per_mol": {"ωB97M-V": 102.8, "PBE0-D3(BJ)": 106.2, "r²SCAN-D4": 102.3, "LC-ωPBE-D3(BJ)": 103.9, "ωB97M-V in C-PCM": 110.2}, "energy_without_thermal_terms_by_ωB97M-V_kJ_per_mol": 29.8, "centre": "Si2", "centre's_charge": 1.96, "centre's_neighbours": [{"atoms": "Si2–O21", "group": "O(Si), which leaves", "length_ang": 1.693, "bond_order": 0.61, "charge": -0.99, "hydrogen_bonds_accepted": 1}, {"atoms": "Si2–F1", "group": "F", "length_ang": 1.603, "bond_order": 0.64, "charge": -0.57, "hydrogen_bonds_accepted": 0, "angle_from_the_leaving_atom": 95}, {"atoms": "Si2–O3", "group": "O(Si)", "length_ang": 1.616, "bond_order": 0.73, "charge": -1.0, "hydrogen_bonds_accepted": 0, "angle_from_the_leaving_atom": 102}, {"atoms": "Si2–O20", "group": "O(Si)", "length_ang": 1.622, "bond_order": 0.71, "charge": -1.0, "hydrogen_bonds_accepted": 0, "angle_from_the_leaving_atom": 100}, {"atoms": "Si2–O25", "group": "OH₂", "length_ang": 2.256, "bond_order": 0.23, "charge": -0.73, "hydrogen_bonds_accepted": 0, "angle_from_the_leaving_atom": 172}]}, {"point": "intermediate 1", "what": "an adduct", "molecules": "Si₈H₉O₁₃F + H₃O⁺ + 2 H₂O", "free_energy_at_25_C_kJ_per_mol": {"ωB97M-V": 99.5, "PBE0-D3(BJ)": 100.8, "r²SCAN-D4": 96.8, "LC-ωPBE-D3(BJ)": 97.8, "ωB97M-V in C-PCM": 108.5}, "energy_without_thermal_terms_by_ωB97M-V_kJ_per_mol": 24.9, "centre": "Si2", "centre's_charge": 1.95, "centre's_neighbours": [{"atoms": "Si2–O21", "group": "O(Si), which leaves", "length_ang": 1.732, "bond_order": 0.57, "charge": -0.99, "hydrogen_bonds_accepted": 1}, {"atoms": "Si2–F1", "group": "F", "length_ang": 1.62, "bond_order": 0.62, "charge": -0.58, "hydrogen_bonds_accepted": 0, "angle_from_the_leaving_atom": 91}, {"atoms": "Si2–O3", "group": "O(Si)", "length_ang": 1.63, "bond_order": 0.7, "charge": -1.01, "hydrogen_bonds_accepted": 0, "angle_from_the_leaving_atom": 98}, {"atoms": "Si2–O20", "group": "O(Si)", "length_ang": 1.637, "bond_order": 0.69, "charge": -1.01, "hydrogen_bonds_accepted": 0, "angle_from_the_leaving_atom": 96}, {"atoms": "Si2–O25", "group": "OH₂", "length_ang": 1.975, "bond_order": 0.36, "charge": -0.69, "hydrogen_bonds_accepted": 0, "angle_from_the_leaving_atom": 172}]}, {"point": "saddle 2", "what": "Between the two ends of its descents, Si2–O21 breaks, H34 moves from O25 to O21 and H38 moves from O24 to O22.", "unstable_mode_per_cm": "529i", "that_mode_mostly_changes": ["O24–H38", "O22–H38"], "free_energy_at_25_C_kJ_per_mol": {"ωB97M-V": 107.1, "PBE0-D3(BJ)": 106.6, "r²SCAN-D4": 100.0, "LC-ωPBE-D3(BJ)": 106.1, "ωB97M-V in C-PCM": 109.3}, "energy_without_thermal_terms_by_ωB97M-V_kJ_per_mol": 41.6, "centre": "Si2", "centre's_charge": 1.95, "centre's_neighbours": [{"atoms": "Si2–O21", "group": "OH(Si), which leaves", "length_ang": 2.008, "bond_order": 0.34, "charge": -0.85, "hydrogen_bonds_accepted": 0}, {"atoms": "Si2–F1", "group": "F", "length_ang": 1.613, "bond_order": 0.63, "charge": -0.57, "hydrogen_bonds_accepted": 0, "angle_from_the_leaving_atom": 82}, {"atoms": "Si2–O3", "group": "O(Si)", "length_ang": 1.624, "bond_order": 0.7, "charge": -1.01, "hydrogen_bonds_accepted": 0, "angle_from_the_leaving_atom": 86}, {"atoms": "Si2–O20", "group": "O(Si)", "length_ang": 1.617, "bond_order": 0.72, "charge": -1.01, "hydrogen_bonds_accepted": 0, "angle_from_the_leaving_atom": 90}, {"atoms": "Si2–O24", "group": "OH", "length_ang": 1.765, "bond_order": 0.53, "charge": -0.77, "hydrogen_bonds_accepted": 1, "angle_from_the_leaving_atom": 173}], "other_changing_bonds": [{"atoms": "O21–H34", "length_ang": 1.043, "bond_order": 0.62}, {"atoms": "O22–H38", "length_ang": 1.194, "bond_order": 0.43}, {"atoms": "O24–H38", "length_ang": 1.224, "bond_order": 0.4}, {"atoms": "O25–H34", "length_ang": 1.498, "bond_order": 0.2}]}, {"point": "the products' complex", "molecules": "Si₈H₉O₁₃F + H₃O⁺ + 2 H₂O", "energy_without_thermal_terms_by_ωB97M-V_kJ_per_mol": -17.5, "centre": "Si2", "centre's_charge": 2.02, "centre's_neighbours": [{"atoms": "Si2–O21", "group": "OH(Si), which leaves", "length_ang": 3.835, "bond_order": 0, "charge": -0.87, "hydrogen_bonds_accepted": 1}, {"atoms": "Si2–F1", "group": "F", "length_ang": 1.604, "bond_order": 0.64, "charge": -0.58, "hydrogen_bonds_accepted": 0}, {"atoms": "Si2–O3", "group": "O(Si)", "length_ang": 1.613, "bond_order": 0.74, "charge": -1.01, "hydrogen_bonds_accepted": 0}, {"atoms": "Si2–O20", "group": "O(Si)", "length_ang": 1.612, "bond_order": 0.73, "charge": -1.01, "hydrogen_bonds_accepted": 0}, {"atoms": "Si2–O25", "group": "OH", "length_ang": 1.614, "bond_order": 0.78, "charge": -0.89, "hydrogen_bonds_accepted": 1}]}], "barrier": {"range_over_the_methods_kJ_per_mol": 7.9, "that_range_as_percent_of_ωB97M-V's_barrier": 7, "by_ωB97M-V_it_runs": "from the separate reactants to saddle 2", "its_parts_by_ωB97M-V_kJ_per_mol": {"energy_in_a_vacuum": 24.1, "the_continuum": 17.5, "zero_point_energy": 3.3, "thermal_enthalpy": -4.8, "minus_T_times_entropy": 66.9}, "the_same_rise_by_the_structures'_B3LYP-D4_kJ_per_mol": 110.5}, "rates": [{"celsius": 25, "barrier_by_ωB97M-V_kJ_per_mol": 107.1, "log10_of_the_rate_per_second_with_1_mol_per_L_of_etchant": {"ωB97M-V": -6.0, "PBE0-D3(BJ)": -5.9, "r²SCAN-D4": -5.1, "LC-ωPBE-D3(BJ)": -5.8, "ωB97M-V in C-PCM": -6.5}, "log10_of_the_dilute_rate_constant_from_the_separate_reactants_by_ωB97M-V_L_per_mol_s": -6.0}, {"celsius": 80, "barrier_by_ωB97M-V_kJ_per_mol": 119.1, "log10_of_the_rate_per_second_with_1_mol_per_L_of_etchant": {"ωB97M-V": -4.7, "PBE0-D3(BJ)": -4.7, "r²SCAN-D4": -4.0, "LC-ωPBE-D3(BJ)": -4.6, "ωB97M-V in C-PCM": -5.2}}, {"celsius": 160, "barrier_by_ωB97M-V_kJ_per_mol": 136.3, "log10_of_the_rate_per_second_with_1_mol_per_L_of_etchant": {"ωB97M-V": -3.5, "PBE0-D3(BJ)": -3.4, "r²SCAN-D4": -2.8, "LC-ωPBE-D3(BJ)": -3.4, "ωB97M-V in C-PCM": -3.8}}], "net_reaction": {"about": "That bond's reaction with the neutral reagent, between separate molecules in the continuum with no explicit water, each at 1 mol/L but for water, which is pure. Against eight measured equilibria, ωB97M-V's net reactions are 28 kJ/mol (109%) too favourable for the four in which HF replaces a borate's OH, and 6 (47%) off on average for the rest.", "smiles": "F[Si]12O[SiH]3O[SiH]4O[SiH]5O[SiH](O3)O[SiH](O[SiH](O5)O[SiH](O4)O1)O2 + O >> O[SiH]1O[SiH]2O[SiH]3O[SiH](O1)O[SiH]1O[SiH](O3)O[SiH](O2)O[Si](O)(F)O1", "free_energy_at_25_C_kJ_per_mol": {"ωB97M-V": 19.6, "PBE0-D3(BJ)": 16.9, "r²SCAN-D4": 14.4, "LC-ωPBE-D3(BJ)": 21.7, "ωB97M-V in C-PCM": 18.5}, "energy_without_thermal_terms_by_ωB97M-V_kJ_per_mol": -9.6}, "other_saddles_or_held_points": {"about": "These are the structures' own B3LYP-D4 energies, with no thermal terms, above the reactants' complex. None is on the paths above.", "list": [{"between": ["the products' complex", "an adduct"], "is_a_saddle": true, "energy_kJ_per_mol": 64.4, "changing_bonds_ang": ["Si–O 1.89", "O–H 1.22", "O–H 1.20"]}, {"between": ["the products' complex", "an adduct"], "is_a_saddle": true, "energy_kJ_per_mol": 71.6, "changing_bonds_ang": ["Si–O 2.12", "O–H 1.09", "O–H 1.38"]}, {"between": ["the products' complex", "an adduct"], "is_a_saddle": true, "energy_kJ_per_mol": 74.1, "changing_bonds_ang": ["Si–O 2.20", "O–H 1.50", "O–H 1.03"]}, {"between": ["intermediate 1", "an adduct"], "is_a_saddle": true, "energy_kJ_per_mol": 84.4, "changing_bonds_ang": ["Si–O 2.92"]}, {"between": ["the reactants' complex", "the products' complex"], "is_a_saddle": true, "energy_kJ_per_mol": 85.8, "changing_bonds_ang": ["Si–O 2.33", "O–H 1.02", "O–H 1.41", "O–H 1.57", "O–H 1.07"]}, {"between": ["the reactants' complex", "an adduct"], "is_a_saddle": true, "energy_kJ_per_mol": 85.9, "changing_bonds_ang": ["Si–O 2.05", "Si–O 2.71"]}, {"between": ["an adduct", "an adduct"], "is_a_saddle": true, "energy_kJ_per_mol": 90.9, "changing_bonds_ang": ["O–H 1.21", "O–H 1.21"]}, {"between": ["an adduct", "an adduct"], "is_a_saddle": true, "energy_kJ_per_mol": 98.9, "changing_bonds_ang": ["Si–O 2.90"]}, {"between": ["intermediate 1", "an adduct"], "is_a_saddle": true, "energy_kJ_per_mol": 100.5, "changing_bonds_ang": ["Si–O 3.02", "O–H 1.44", "O–H 1.07"]}, {"between": ["intermediate 1", "an adduct"], "is_a_saddle": true, "energy_kJ_per_mol": 108.4, "changing_bonds_ang": ["O–H 3.65"]}]}, "starts_in_the_search": 12276, "series": ["SiF with three bridges to a siloxane cage, in which what changes is the cage", "SiF–O at a corner of the cube Si₈O₁₂, whose other corners bear H with each etchant"], "structures_ang": {"the separate cluster": ["F 2.967 1.187 -2.805", "Si 1.857 0.744 -1.755", "O 2.421 1.048 -0.274", "Si 2.157 0.998 1.343", "O 1.902 -0.551 1.775", "Si 1.023 -1.920 1.645", "O -0.522 -1.598 2.054", "Si -1.900 -0.762 1.796", "O -1.592 0.832 1.956", "Si -0.767 2.156 1.484", "O 0.831 1.881 1.676", "O -1.067 2.435 -0.096", "Si -1.033 1.926 -1.643", "O -1.895 0.550 -1.776", "Si -2.157 -0.998 -1.330", "O -2.419 -1.051 0.277", "O -0.831 -1.882 -1.683", "Si 0.759 -2.168 -1.483", "O 1.067 -2.430 0.095", "O 1.586 -0.833 -1.956", "O 0.522 1.602 -2.049", "H 3.316 1.538 2.045", "H 1.571 -2.949 2.523", "H -2.918 -1.173 2.758", "H -1.174 3.310 2.280", "H -1.569 2.953 -2.529", "H -3.313 -1.531 -2.044", "H 1.178 -3.313 -2.282"], "the reactants' complex": ["F 0.234 -1.815 -3.530", "Si 0.665 -1.399 -2.057", "O -0.511 -1.837 -1.043", "Si -1.085 -1.898 0.487", "O -0.004 -2.673 1.419", "Si 1.505 -2.898 1.999", "O 1.922 -1.595 2.887", "Si 2.105 0.025 2.930", "O 0.720 0.720 2.424", "Si -0.496 1.036 1.401", "O -1.272 -0.361 1.028", "O 0.107 1.694 0.025", "Si 1.229 1.544 -1.162", "O 2.702 1.379 -0.498", "Si 3.803 0.532 0.359", "O 3.305 0.452 1.910", "O 3.898 -0.979 -0.248", "Si 3.220 -2.417 -0.599", "O 2.537 -3.037 0.744", "O 2.038 -2.172 -1.709", "O 0.889 0.197 -2.024", "O -4.144 0.422 0.967", "O -2.425 0.164 -2.753", "O -3.609 1.791 -1.144", "O -1.985 3.711 -0.580", "H -2.375 -2.577 0.508", "H 1.551 -4.102 2.822", "H 2.424 0.458 4.287", "H -1.451 1.964 1.995", "H 1.174 2.718 -2.026", "H 5.106 1.186 0.284", "H 4.217 -3.335 -1.137", "H -3.146 1.144 -1.787", "H -3.291 0.045 1.249", "H -4.453 0.949 1.722", "H -2.727 0.264 -3.670", "H -2.621 -0.759 -2.524", "H -3.825 1.282 -0.282", "H -2.962 2.555 -0.929", "H -1.852 4.323 -1.322", "H -1.116 3.298 -0.426"], "saddle 1": ["F -3.213 1.114 -0.600", "Si -1.644 0.816 -0.455", "O -0.691 1.344 -1.648", "Si 0.766 1.873 -2.148", "O 1.718 2.103 -0.845", "Si 2.588 1.452 0.372", "O 3.449 0.192 -0.212", "Si 3.342 -1.373 -0.663", "O 2.645 -1.456 -2.135", "Si 1.490 -0.930 -3.159", "O 1.414 0.701 -3.085", "O 0.048 -1.529 -2.687", "Si -0.946 -2.068 -1.520", "O -0.053 -2.808 -0.366", "Si 0.922 -2.607 0.923", "O 2.399 -2.158 0.414", "O 0.284 -1.420 1.870", "Si 0.177 0.217 2.001", "O 1.576 0.880 1.515", "O -1.028 0.739 1.044", "O -1.760 -0.834 -0.815", "O -3.596 -1.945 0.859", "O -2.279 -2.436 2.875", "O 0.483 4.066 1.159", "O -1.775 2.994 0.120", "H 0.644 3.113 -2.908", "H 3.487 2.452 0.937", "H 4.671 -1.975 -0.702", "H 1.798 -1.355 -4.522", "H -1.904 -3.020 -2.075", "H 0.999 -3.842 1.697", "H -0.110 0.560 3.391", "H -3.032 -2.135 1.778", "H -2.985 -1.500 0.207", "H -4.326 -1.326 1.049", "H -1.365 -2.129 2.713", "H -2.586 -1.956 3.663", "H 1.061 4.334 0.427", "H 0.312 4.886 1.649", "H -0.943 3.391 0.492", "H -2.036 3.577 -0.610"], "intermediate 1": ["F -3.226 1.105 -0.657", "Si -1.632 0.940 -0.420", "O -0.638 1.360 -1.642", "Si 0.818 1.876 -2.144", "O 1.772 2.109 -0.840", "Si 2.630 1.423 0.367", "O 3.467 0.154 -0.231", "Si 3.342 -1.412 -0.676", "O 2.637 -1.493 -2.144", "Si 1.491 -0.931 -3.160", "O 1.464 0.702 -3.080", "O 0.034 -1.488 -2.686", "Si -0.962 -1.992 -1.501", "O -0.068 -2.780 -0.377", "Si 0.911 -2.609 0.913", "O 2.398 -2.185 0.409", "O 0.298 -1.422 1.875", "Si 0.205 0.217 2.009", "O 1.609 0.864 1.507", "O -1.005 0.766 1.082", "O -1.729 -0.754 -0.769", "O -3.537 -1.841 0.857", "O -2.259 -2.436 2.887", "O 0.295 4.015 1.138", "O -1.792 2.844 0.081", "H 0.714 3.116 -2.909", "H 3.547 2.401 0.942", "H 4.665 -2.027 -0.720", "H 1.783 -1.360 -4.525", "H -1.949 -2.920 -2.054", "H 0.967 -3.854 1.675", "H -0.049 0.552 3.408", "H -3.005 -2.073 1.769", "H -2.897 -1.388 0.224", "H -4.259 -1.217 1.054", "H -1.341 -2.132 2.742", "H -2.565 -1.981 3.690", "H 0.920 4.274 0.443", "H 0.066 4.843 1.591", "H -0.984 3.301 0.480", "H -2.139 3.435 -0.608"], "saddle 2": ["F -1.537 -2.240 -1.534", "Si -0.801 -1.418 -0.358", "O -1.151 0.148 -0.109", "Si -1.073 1.480 0.816", "O -0.460 1.072 2.272", "Si 0.748 0.415 3.148", "O 2.144 1.175 2.791", "Si 3.263 1.728 1.743", "O 2.530 2.662 0.624", "Si 1.411 2.736 -0.561", "O -0.072 2.548 0.093", "O 1.682 1.520 -1.614", "Si 1.825 -0.038 -2.049", "O 2.890 -0.791 -1.094", "Si 3.771 -0.988 0.266", "O 3.961 0.458 0.992", "O 2.939 -1.983 1.261", "Si 1.386 -2.275 1.670", "O 0.890 -1.163 2.754", "O 0.500 -2.109 0.310", "O 0.338 -0.780 -1.884", "O -4.142 -0.912 0.480", "O -3.792 0.403 -1.822", "O -1.983 -1.931 0.848", "O -1.440 0.217 -3.393", "H -2.393 2.082 0.975", "H 0.453 0.544 4.572", "H 4.276 2.506 2.451", "H 1.493 4.024 -1.244", "H 2.219 -0.124 -3.455", "H 5.074 -1.566 -0.048", "H 1.261 -3.616 2.232", "H -4.065 -0.392 -0.378", "H -0.363 -0.410 -2.561", "H -4.342 -0.267 1.181", "H -4.565 0.288 -2.399", "H -3.789 1.351 -1.606", "H -3.091 -1.432 0.706", "H -2.072 -2.884 1.010", "H -1.634 -0.302 -4.189", "H -2.290 0.268 -2.895"]}, "run_times": ["search by a learned potential (OrbMol-v2) plus a model of solvation (41 atoms): 1,212 s on 32 vCPUs (Intel Xeon).", "convergence of saddles, with the descents to their ends, by B3LYP-D4 in C-PCM water, in PySCF, 12 runs (41 atoms): 2,301 to 9,536 s each on 32 vCPUs (AMD EPYC, Intel Xeon).", "relaxation of the lowest candidates by B3LYP-D4 in C-PCM water, in PySCF, 4 runs (31 to 41 atoms): 1,131 to 4,034 s each on 32 vCPUs (AMD EPYC, Intel Xeon).", "vibrations by B3LYP-D4 in C-PCM water, in PySCF, 24 runs (28 to 41 atoms): 860 to 2,556 s each on 32 vCPUs (AMD EPYC, Intel Xeon).", "def2-TZVPD single points in PySCF, in four functionals in SMD water, and in ωB97M-V also in C-PCM and a vacuum, 11 runs (41 atoms): 865 to 2,023 s each on 32 vCPUs (AMD EPYC, Intel Xeon).", "search by a learned potential (OrbMol-v2) plus a model of solvation, 4 runs (13 to 31 atoms): 116 to 826 s each on 16 vCPUs (AMD EPYC, Intel Xeon).", "relaxation of the lowest candidates by B3LYP-D4 in C-PCM water, in PySCF (28 atoms): 139 s on 16 vCPUs (AMD EPYC).", "relaxation of the lowest candidates by B3LYP-D4 in C-PCM water, in PySCF, 2 runs (3 to 13 atoms): 17 to 107 s each on 4 vCPUs (AMD EPYC).", "vibrations by B3LYP-D4 in C-PCM water, in PySCF, 2 runs (3 to 13 atoms): 7 to 149 s each on 4 vCPUs (AMD EPYC, Intel Xeon).", "search by a learned potential (OrbMol-v2) plus a model of solvation (3 atoms): 10 s on 4 vCPUs (AMD EPYC).", "def2-TZVPD single points in PySCF, in four functionals in SMD water, and in ωB97M-V also in C-PCM and a vacuum, 2 runs (28 to 31 atoms): 742 to 1,196 s each on 16 vCPUs (AMD EPYC).", "def2-TZVPD single points in PySCF, in four functionals in SMD water, and in ωB97M-V also in C-PCM and a vacuum, 2 runs (3 to 13 atoms): 18 to 98 s each on 4 vCPUs (AMD EPYC)."]}